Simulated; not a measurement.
{"formula": "CrP3O9", "space_group": "C2/c", "property": "electric field gradients and quadrupole couplings", "method": {"name": "r²SCAN+U (U = 1 eV on Cr)", "program": "dft", "known_error": "In our tests on 74 crystals, none a known magnet or with a U, 83 quadrupole couplings lay typically 10% from the measured ones, but small ones can be far off, and in four salts with nearly degenerate d orbitals Fe's Mössbauer splittings were mostly 1.6 to 3 times too large."}, "notes": ["The gradients are for atoms at rest. Vzz is the tensor's principal value of largest size. A coupling is the size of eQVzz/h, for the isotope's tabulated quadrupole moment Q (Stone, IAEA, INDC(NDS)-0833, 2021). A site's number counts its element's sites in the structure's order.", "The gradients are those of the magnetic state, whose order, uneven filling of the orbitals or slight distortion can give a site a gradient or an asymmetry that the structure's symmetry forbids. Where it makes a site's atoms differ, the largest is given. An NQR line leaves out the hyperfine field of that order, which would split it.", "The remaining notes are on the crystal's structure and ground state.", "In our tests on oxides, the gap in r²SCAN with a U missed measured ones by 0.5 eV on average, and was about as often too wide as too narrow.", "r²SCAN+U can choose the wrong magnetic order, or give one to a crystal that really has none."], "caution": "Some of these results are doubtful; see the notes after them.", "structure": {"cell": {"a": 13.074, "b": 6.457, "c": 9.355, "beta": 126.18}, "sites": [["Cr", "4c", 0.25, 0.25, 0], ["P", "4e", 0, 0.4553, 0.25], ["P", "8f", 0.1145, 0.0952, 0.1791], ["O", "4a", 0, 0, 0], ["O", "8f", 0.0571, 0.311, 0.1775], ["O", "8f", 0.1025, 0.4271, 0.9074], ["O", "8f", 0.1403, 0.0288, 0.8314], ["O", "8f", 0.2236, 0.1321, 0.1709]], "relaxed_in": "r²SCAN+U (U = 1 eV on Cr)", "starting_structure": "a calculated one from the Materials Project"}, "values": {"sites": {"Cr": {"Vzz_1e21_V_per_m2": -1.11, "asymmetry": 0.64, "isotope": "53Cr", "quadrupole_coupling_size_MHz": 4.04, "highest_NQR_line_MHz": 2.15}, "P1": {"Vzz_1e21_V_per_m2": -6.56, "asymmetry": 0.93}, "P2": {"Vzz_1e21_V_per_m2": -6.82, "asymmetry": 0.57}, "O1": {"Vzz_1e21_V_per_m2": 16.4, "asymmetry": 0.06, "Vzz_axis": "towards a neighbouring P", "isotope": "17O", "quadrupole_coupling_size_MHz": 10.2, "highest_NQR_line_MHz": 3.05}, "O2": {"Vzz_1e21_V_per_m2": 15.2, "asymmetry": 0.19, "Vzz_axis": "at 15° to its shortest bond (to P)", "isotope": "17O", "quadrupole_coupling_size_MHz": 9.41, "highest_NQR_line_MHz": 2.8}, "O3": {"Vzz_1e21_V_per_m2": 10.2, "asymmetry": 0.19, "Vzz_axis": "towards a neighbouring P", "isotope": "17O", "quadrupole_coupling_size_MHz": 6.33, "highest_NQR_line_MHz": 1.88}, "O4": {"Vzz_1e21_V_per_m2": 10.2, "asymmetry": 0.22, "Vzz_axis": "towards a neighbouring P", "isotope": "17O", "quadrupole_coupling_size_MHz": 6.34, "highest_NQR_line_MHz": 1.88}, "O5": {"Vzz_1e21_V_per_m2": 10.0, "asymmetry": 0.18, "Vzz_axis": "towards a neighbouring P", "isotope": "17O", "quadrupole_coupling_size_MHz": 6.2, "highest_NQR_line_MHz": 1.85}}}, "ground_state": {"method": "r²SCAN+U", "program": "dft", "energy_above_hull_meV_per_atom": 11, "magnetic_order": "antiferromagnetic"}, "notes_on_the_results": {"notes": ["By Löwdin's projections, O1's p orbital along the axis of Vzz holds 1.49 electrons, and the two across it 1.84 each on average; O2's p orbital along the axis of Vzz holds 1.48 electrons, and the two across it 1.82 each on average; O4's p orbital along the axis of Vzz holds 1.54 electrons, and the two across it 1.78 each on average. These counts move charge from anions to cations, so they compare only between sites with like neighbours, and to about 0.03 electron. In our tests such counts followed large changes of a gradient, but not always those of about 10%.", "Where the asymmetry is near 1, Vzz's sign and axis say little.", "The remaining notes are on the crystal's structure and ground state.", "The crystal lies 11 meV per atom above another structure of this formula, a measured one (COD 2106239) in space group P2_1/c."]}, "run_times": {"this_property": ["r²SCAN+U single point with electric field gradients (52 atoms, 60 k-points, spin-polarised): 36 s on 16 vCPUs (AMD EPYC).", "r²SCAN+U single point (52 atoms, 60 k-points, spin-polarised): 49 s on 16 vCPUs (AMD EPYC).", "Together these used 23 vCPU-minutes."]}}